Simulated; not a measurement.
{"property": "adsorption energy", "adsorbate": "Si(OEt)4", "adsorbate_name": "tetraethoxysilane", "adsorbate_formula": "C8H20O4Si", "surface": "bare W(110)", "series": ["Adsorption of the compounds SiX4 on bare W(110), changing the ligands", "Adsorption of Si(OEt)4 on the close-packed faces of bare metals, changing the metal", "Adsorption of Si(OEt)4 on the metals, nitrides and oxides that meet in selective deposition, changing the surface"], "definition": "The energy of the slab with one adsorbate, less those of the relaxed clean slab and the free adsorbate, so that a negative one means binding. It has no zero-point, thermal or spin–orbit term.", "method": "Plane-wave PAW DFT, with a dipole correction and Gaussian smearing of 0.2 eV, extrapolated to none. r²SCAN+rVV10 relaxed the slabs at a cutoff of 570 eV with a Γ-centred 3×3 mesh. rev-vdW-DF2 and vdW-DF2 each relaxed the lowest structure and its references again, with no search of its own (so a looser form may be lower in it) and with the slab scaled to its own lattice, at 510 eV (570 for vdW-DF2). The free adsorbate is in a box, at Γ with 0.01 eV of smearing, relaxed from a conformer that the learned potential OrbMol chose. The DFT code's cutoffs are the middle of a smooth edge, and its single points have its search for lower electronic states. The slab's runs have no spin.", "slab": "The slab was cut from the bulk crystal, with 4 atomic layers. The lowest 2 are held at the bulk's places. Its cell has 64 W, and one adsorbate on one side, which is 0.88 per nm².", "search": "The learned potential PET-MAD with D3 and another learned potential proposed poses from 240 starts and 48 further moves. DFT took a few steps in 10 trials, and went on to relax 3. The search was for the whole molecule, and didn't look for its reactions, whose products may lie much lower. Starts were put in contact, so a barrier may lie between the gas and a structure here.", "known_errors": "Against 16 measured energies of NH₃ and small organic molecules on Cu, Ag, Au and Pt, r²SCAN+rVV10 failed our check. It missed them by 0.22 eV on average (31% of their mean), always binding too strongly, and changes between like cases by 0.22 eV (42%). The other methods' errors in the energies were 11% in rev-vdW-DF2, 34% in vdW-DF2 and 55% in RPBE (4 cases). None of those adsorbates had Si. Against the RPA on its own structures, on Cu, Ru, Mo and TiN, r²SCAN+rVV10 bound molecules more strongly by 0.42 eV on average (44%, in 38 cases), and atoms and radicals by 0.45 eV (12%, in 17). rev-vdW-DF2 did so by 21% and 13%. In 70 random cases, two searches that were at least as thorough as this one differed by over 0.05 eV in five (by up to 1.2 eV, or about 50%), and in a sixth only one of them found a minimum with the molecule whole. So a lower structure is missed in a few per cent or more. In 25 cases, 1.3 to 2 times the area moved the energy by 0.02 eV on average (1%), and 0.19 at most. On ten metallic faces two more held layers moved CO's and O's energies by 0.06 eV on average (2%), and by 0.13 at most.", "doubts": ["Some of these results are doubtful; see the notes after them."], "adsorption_energy_eV": {"r²SCAN+rVV10": -2.68, "rev-vdW-DF2": null, "vdW-DF2": null}, "why_null": {"rev-vdW-DF2": "It didn't keep this form in that functional. It is split into C6H15O3Si (bonded to the surface's W) and C2H5O (bonded to the surface's W). Within the adsorbate 1 Si–O bond opened.", "vdW-DF2": "It didn't keep this form in that functional. It is split into C6H15O3Si (bonded to the surface's W) and C2H5O (bonded to the surface's W). Within the adsorbate 1 Si–O bond opened."}, "lower_product_from_another_start": {"about": "So in r²SCAN+rVV10 the whole adsorbate is at best metastable. The barrier to this wasn't calculated and may be high, and other products may lie lower.", "binding": "It is split into C6H15O3Si (bonded to the surface's W) and C2H5O (bonded to the surface's W). Within the adsorbate 1 Si–O bond opened.", "energy_from_the_same_zero_eV": {"r²SCAN+rVV10": -3.04, "rev-vdW-DF2": -2.72, "vdW-DF2": -1.81}}, "in_r²SCAN+rVV10": {"geometry": {"about": "A bond here is a distance within 0.4 Å of the sum of two covalent radii, or 0.3 Å with H.", "binding": "Its Si is bonded to 1 W of the surface; 2 of its O are each bonded to 1 W of the surface; 1 of its O is bonded to 2 W of the surface.", "bonds_to_the_surface": {"adsorbate Si (which had bonds to 4 O) to surface W": {"ang": [2.57], "bond_index_ICOBI": [0.43]}, "adsorbate O (which had bonds to 1 C and 1 Si) to surface W": {"ang": [2.18, 2.22, 2.24, 2.32], "bond_index_ICOBI": [0.33, 0.32, 0.31, 0.25]}}, "height_of_its_lowest_O_over_the_outermost_W_ang": 1.86, "its_most_changed_bonds_free_and_adsorbed_ang": {"Si–O": [[1.625, 1.99], [1.625, 1.757], [1.625, 1.716], [1.625, 1.649]], "C–O": [[1.427, 1.451], [1.427, 1.449], [1.427, 1.439], [1.427, 1.431]], "C–H": [[1.092, 1.114], [1.091, 1.1], [1.094, 1.087], [1.094, 1.099]]}, "largest_move_in_the_slab_but_for_H_ang": {"W": 0.11}, "shortest_distance_to_its_periodic_images_ang": 2.83}, "parts_of_the_energy_eV": {"straining_the_slab": 0.26, "straining_the_adsorbate": 4.1, "between_its_periodic_images_without_the_slab": -0.03, "joining_the_two_in_those_shapes": -7.01}, "rVV10's_term_within_the_whole_eV": -1.2, "bader_charges_e": {"net_on_the_adsorbate's_atoms": -0.99, "at_its_closest_bonds_before_and_after": {"adsorbate Si (which had bonds to 4 O)": [3.32, 2.26], "adsorbate O (which had bonds to 1 C and 1 Si)": [-1.42, -1.37], "surface W": [-0.06, 0.15]}}, "dipole_of_the_free_adsorbate_debye": 0.01, "work_function_clean_and_covered_eV": [4.99, 3.37], "d_band_centre_of_the_clean_site_from_the_fermi_level_eV": {"W": 0.0}, "other_relaxed_structures": [{"binding": "3 of its O are each bonded to 1 W of the surface; 1 of its H is bonded to 1 W of the surface.", "closest_bonds": ["adsorbate O (which had bonds to 1 C and 1 Si) to surface W, 2.08 Å", "adsorbate O (which had bonds to 1 C and 1 Si) to surface W, 2.14 Å"], "energy_from_the_same_zero_eV": -2.41}], "structure": {"about": "In Å, from the slab's nearest atom, with z along the outward normal.", "cell_ang": [[10.951, 0.0, 0.0], [-3.65, 10.325, 0.0], [0.0, 0.0, 31.0]], "adsorbate": ["Si -1.19 1.22 2.14", "C 0.83 3.26 4.42", "C 0.35 1.83 4.30", "O -0.93 1.76 3.67", "H 0.12 3.87 4.99", "H 0.96 3.71 3.43", "H 1.79 3.29 4.94", "H 0.25 1.37 5.29", "H 1.08 1.24 3.73", "C -4.04 -1.14 3.55", "C -3.62 0.26 3.19", "O -2.59 0.23 2.17", "H -4.82 -1.10 4.31", "H -4.46 -1.66 2.68", "H -3.21 -1.73 3.94", "H -4.46 0.85 2.80", "H -3.20 0.78 4.06", "C -3.49 3.88 3.63", "C -2.37 3.93 2.63", "O -2.38 2.77 1.77", "H -4.45 3.78 3.11", "H -3.36 3.05 4.32", "H -3.51 4.81 4.20", "H -2.51 4.83 1.99", "H -1.39 3.99 3.10", "C 1.01 -2.00 3.29", "C -0.27 -1.24 3.06", "O -0.06 -0.13 2.17", "H 1.81 -1.34 3.63", "H 0.85 -2.78 4.04", "H 1.36 -2.50 2.38", "H -1.04 -1.89 2.62", "H -0.66 -0.83 4.00"], "nearest_atoms_of_the_slab": ["W 0.00 0.00 0.00", "W -2.80 -0.03 -0.02", "W -3.68 2.65 -0.04", "W -1.83 5.22 -0.15", "W -0.91 2.60 -0.02", "W 0.89 -2.55 -0.14", "W -4.59 -2.56 -0.11", "W -1.85 -2.58 -0.14", "W -4.59 5.20 -0.12", "W -5.51 0.02 -0.12", "W 3.64 -2.54 -0.11", "W 2.74 0.04 -0.12", "W 1.81 2.62 -0.09", "W 0.90 5.19 -0.11", "W -6.39 2.61 -0.09"]}}, "orbital_levels_from_the_vacuum_eV": {"about": "An empty level within 1.2 eV of the vacuum is left out.", "r²SCAN+rVV10": {"free_adsorbate": {"highest_filled": -6.66}}}, "notes_on_the_results": {"doubts": ["It counts as whole, but has 1 Si–O bond stretched by over 18%, and so has gone part of the way to a reaction."]}, "runs_below": "They are those on the slab with its adsorbate, and any that ran out of memory. The references' had like inputs, and are left out with their warnings. The first steps were stopped after six on purpose, which the DFT code can call a failure.", "run_times": ["run in the DFT code that needed more memory, 3 runs: 47 to 232 s each on 8 vCPUs (AMD EPYC, Intel Xeon).", "relaxations with a learned potential, and not DFT (97 atoms): 68 s on one shared H100.", "search for poses with the learned potential PET-MAD-S 1.6.0 and D3 (97 atoms): 1,439 s on 16 vCPUs (AMD EPYC).", "r²SCAN+rVV10 first steps from several poses in the DFT code, 3 runs (97 atoms): 1,492 to 4,339 s each on 8 vCPUs (AMD EPYC, Intel Xeon).", "r²SCAN+rVV10 relaxation, 3 runs (97 atoms): 901 to 2,429 s each on 8 vCPUs (AMD EPYC).", "r²SCAN+rVV10 single point, 3 runs (97 atoms): 235 to 413 s each on 16 vCPUs (AMD EPYC).", "rev-vdW-DF2 relaxation, 2 runs (97 atoms): 1,523 to 2,241 s each on 8 vCPUs (Intel Xeon).", "rev-vdW-DF2 single point, 2 runs (97 atoms): 76 to 79 s each on 16 vCPUs (AMD EPYC).", "vdW-DF2 relaxation, 2 runs (97 atoms): 542 to 1,237 s each on 16 vCPUs (AMD EPYC).", "vdW-DF2 single point, 2 runs (97 atoms): 72 to 91 s each on 16 vCPUs (AMD EPYC)."]}